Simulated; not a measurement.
{"formula": "Ba9La3Mg5Nb7O36", "space_group": "Pmm2", "property": "refractive index and optical absorption", "method": {"name": "r²SCAN by independent particles, moved to HSE06's gap, without excitons, local fields, phonons or spin–orbit coupling", "program": "dft", "known_error": "In our tests on 54 crystals with direct gaps over 1.2 eV, it missed the refractive index measured below the gap by 3% on average, while Abbe numbers were about a quarter too high, and absorption near the edge was often only half the measured."}, "notes": ["r²SCAN misplaces the f levels of La, so the transitions from or to them are unreliable.", "The onsets share the error of HSE06's gap. In our tests on 25 oxides of early transition metals to which it gave 2 to 4 eV, HSE06 missed the measured gap, mostly an edge of absorption, by 0.4 eV on average, and was usually too wide.", "The remaining notes are on the crystal's structure and ground state.", "In a wide-gap oxide of Ti, V, Nb, Ta, Mo or W, the gap in r²SCAN is typically 0 to 15% below the measured edge of absorption, by our tests."], "values": {"refractive_index_at_long_wavelengths": 2.1, "electronic_permittivity": 4.43, "refractive_index_at_589_nm": 2.16, "refractive_index_at_589_nm_by_polarisation": {"along a": 2.18, "along b": 2.14, "along c": 2.16}, "birefringence_at_long_wavelengths": 0.032, "birefringence_at_589_nm": 0.036, "abbe_number": 29, "onset_of_direct_absorption_at_1_per_μm_eV": 4.43, "onset_above_band_gap_eV": 0.47, "onset_of_direct_absorption_at_10_per_μm_eV": 4.95, "direct_absorption_at_589_nm_per_μm": 0, "efficiency_of_an_ideal_solar_cell_0.5_μm_thick_by_direct_absorption_percent": 0.0}, "structure": {"cell": {"a": 5.739, "b": 17.239, "c": 8.179}, "sites": [["Ba", "1a", 0, 0, 0.005], ["Ba", "1a", 0, 0, 0.4915], ["Ba", "1d", 0.5, 0.5, 0.0001], ["Ba", "2g", 0, 0.3372, 0.5004], ["Ba", "2h", 0.5, 0.1706, 0.49], ["Ba", "2h", 0.5, 0.1705, 0.0042], ["La", "1d", 0.5, 0.5, 0.5386], ["La", "2g", 0, 0.3297, 0.0346], ["Mg", "1b", 0, 0.5, 0.2473], ["Mg", "2g", 0, 0.1654, 0.2507], ["Mg", "2h", 0.5, 0.3347, 0.7507], ["Nb", "1b", 0, 0.5, 0.7508], ["Nb", "1c", 0.5, 0, 0.2438], ["Nb", "1c", 0.5, 0, 0.7456], ["Nb", "2g", 0, 0.1748, 0.7492], ["Nb", "2h", 0.5, 0.3374, 0.247], ["O", "1b", 0, 0.5, 0.4989], ["O", "1b", 0, 0.5, 0.9861], ["O", "1c", 0.5, 0, 0.5054], ["O", "1c", 0.5, 0, 0.9986], ["O", "2g", 0, 0.1648, 0.5111], ["O", "2g", 0, 0.1699, 0.9907], ["O", "2h", 0.5, 0.334, 1.0008], ["O", "2h", 0.5, 0.3412, 0.4863], ["O", "4i", 0.246, 0.4134, 0.2316], ["O", "4i", 0.2435, 0.2494, 0.7501], ["O", "4i", 0.2473, 0.2558, 0.2378], ["O", "4i", 0.255, 0.0814, 0.7524], ["O", "4i", 0.2522, 0.4213, 0.7356], ["O", "4i", 0.2594, 0.0808, 0.2516]], "relaxed_in": "r²SCAN", "starting_structure": "a calculated one from the Alexandria database"}, "ground_state": {"method": "r²SCAN", "program": "dft", "energy_above_hull_meV_per_atom": 30, "magnetic_order": "none"}, "notes_on_the_results": {"notes": ["Every transition is moved up by 0.94 eV, which makes the least direct gap 3.96 eV, as in HSE06. That is also its band gap. The calculated cell is nearly 6 copies of a smaller one, whose bands it folds together, so the least direct gap here may be an indirect gap of that smaller cell.", "The transition across r²SCAN's least direct gap, at Γ in this cell's folded zone, is forbidden or nearly so: its Kane energy 2|p|²/m is under 0.01 eV. The first transition at that point whose mean Kane energy is 1 eV or more lies 1.08 eV higher.", "Direct absorption that is under 1 per μm, but can still matter in a thick piece, begins at the least direct gap of 3.96 eV.", "The polarisations' onsets lie close together: their spread, from where one reaches 1 per μm to where all do, is 0.06 eV.", "Up to 11 eV, the mean ε₂, smoothed by 0.1 eV, has peaks of 6.4 at 6.2 eV and 5.9 at 10.7 eV."]}, "run_times": {"this_property": ["HSE06 single point with band energies (60 atoms, 8 k-points, bands at 6 k-points): 79 s on 32 vCPUs (Intel Xeon).", "r²SCAN single point with independent-particle optics (60 atoms, 24 k-points, 12-point k-mesh for the optics, 530 bands, k·p interpolation between the k-points): 86 s on 16 vCPUs (AMD EPYC).", "r²SCAN single point with independent-particle optics (60 atoms, 24 k-points, 1 k-point for the optics, 208 empty bands): 2.4 min on 16 vCPUs (Intel Xeon).", "Together these used 1.7 vCPU-hours."]}}